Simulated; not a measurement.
{"formula": "AgMnCl5", "space_group": "Cc", "property": "electric field gradients and quadrupole couplings", "method": {"name": "r²SCAN+U+rVV10 (U = 1.7 eV on Mn)", "program": "dft", "known_error": "In our tests on 74 crystals, none a known magnet or with a U, 83 quadrupole couplings lay typically 10% from the measured ones, but small ones can be far off, and in four salts with nearly degenerate d orbitals Fe's Mössbauer splittings were mostly 1.6 to 3 times too large."}, "notes": ["The gradients are for atoms at rest. Vzz is the tensor's principal value of largest size. A coupling is the size of eQVzz/h, for the isotope's tabulated quadrupole moment Q (Stone, IAEA, INDC(NDS)-0833, 2021). A site's number counts its element's sites in the structure's order.", "The gradients are those of the magnetic state, whose order, uneven filling of the orbitals or slight distortion can give a site a gradient or an asymmetry that the structure's symmetry forbids. Where it makes a site's atoms differ, the largest is given. An NQR line leaves out the hyperfine field of that order, which would split it.", "The remaining notes are on the crystal's structure and ground state.", "r²SCAN+U+rVV10 can choose the wrong magnetic order, or give one to a crystal that really has none."], "caution": "Some of these results are doubtful; see the notes after them.", "values": {"sites": {"Ag": {"Vzz_1e21_V_per_m2": -6.17, "asymmetry": 0.7}, "Mn": {"Vzz_1e21_V_per_m2": -1.37, "asymmetry": 0.89, "isotope": "55Mn", "quadrupole_coupling_size_MHz": 11.0, "highest_NQR_line_MHz": 2.95}, "Cl1": {"Vzz_1e21_V_per_m2": -14.3, "asymmetry": 0.86, "Vzz_axis": "at 90° to its shortest bond (to Mn)", "isotope": "35Cl", "quadrupole_coupling_size_MHz": 28.3, "highest_NQR_line_MHz": 15.8}, "Cl2": {"Vzz_1e21_V_per_m2": -15.6, "asymmetry": 0.17, "Vzz_axis": "at 89° to its shortest bond (to Mn)", "isotope": "35Cl", "quadrupole_coupling_size_MHz": 30.9, "highest_NQR_line_MHz": 15.5}, "Cl3": {"Vzz_1e21_V_per_m2": -16.6, "asymmetry": 0.32, "Vzz_axis": "at 89° to its shortest bond (to Mn)", "isotope": "35Cl", "quadrupole_coupling_size_MHz": 32.9, "highest_NQR_line_MHz": 16.7}, "Cl4": {"Vzz_1e21_V_per_m2": 17.8, "asymmetry": 0.11, "Vzz_axis": "towards a neighbouring Mn", "isotope": "35Cl", "quadrupole_coupling_size_MHz": 35.2, "highest_NQR_line_MHz": 17.6}, "Cl5": {"Vzz_1e21_V_per_m2": -15.1, "asymmetry": 0.65, "Vzz_axis": "at 85° to its shortest bond (to Ag)", "isotope": "35Cl", "quadrupole_coupling_size_MHz": 29.9, "highest_NQR_line_MHz": 16.0}}}, "structure": {"cell": {"a": 9.43, "b": 7.898, "c": 9.382, "beta": 110.25}, "sites": [["Ag", "4a", 0, 0.0393, 0], ["Mn", "4a", 0.2267, 0.2484, 0.7617], ["Cl", "4a", 0.088, 0.3094, 0.9148], ["Cl", "4a", 0.1793, 0.0392, 0.2657], ["Cl", "4a", 0.2819, 0.4663, 0.263], ["Cl", "4a", 0.368, 0.1915, 0.6192], ["Cl", "4a", 0.4755, 0.2319, 0.0233]], "relaxed_in": "r²SCAN+U+rVV10 (U = 1.7 eV on Mn)", "starting_structure": "a calculated one from the Alexandria database"}, "ground_state": {"method": "r²SCAN+U+rVV10", "program": "dft", "energy_above_hull_meV_per_atom": 37, "magnetic_order": "antiferromagnetic"}, "notes_on_the_results": {"notes": ["By Löwdin's projections, Cl2's p orbital along the axis of Vzz holds 1.96 electrons, and the two across it 1.73 each on average; Cl3's p orbital along the axis of Vzz holds 1.96 electrons, and the two across it 1.71 each on average; Cl4's p orbital along the axis of Vzz holds 1.63 electrons, and the two across it 1.93 each on average. These counts move charge from anions to cations, so they compare only between sites with like neighbours, and to about 0.03 electron. In our tests such counts followed large changes of a gradient, but not always those of about 10%.", "Where the asymmetry is near 1, Vzz's sign and axis say little.", "The remaining notes are on the crystal's structure and ground state.", "The crystal's relaxation moved far from the starting structure.", "The crystal's relaxation began in space group C2/c with 14 atoms in the primitive cell, and didn't keep that symmetry.", "The electrons with a U may settle in several states, and this is the lowest that a search found in this cell.", "The crystal has moments on Ag, which has no U, and in our tests on such compounds the gap in r²SCAN+U+rVV10 was typically a third of HSE06's."]}, "run_times": {"this_property": ["r²SCAN+U+rVV10 single point with electric field gradients (14 atoms, 128 k-points, spin-polarised): 2.6 min on 16 vCPUs (Intel Xeon).", "r²SCAN+U+rVV10 single point (14 atoms, 128 k-points, spin-polarised): 2.5 min on 16 vCPUs (Intel Xeon).", "Together these used 82 vCPU-minutes."]}}